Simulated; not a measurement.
{"formula": "BaZr(IO3)6", "space_group": "P-1", "property": "Bader charges", "method": {"name": "r²SCAN, with Bader's analysis of the density", "program": "our DFT code", "known_error": "In our tests on over 100 crystals, our DFT code's and VASP's mean charges of an element differed by 0.01 e in the median, and by about 0.3 e at most, in perchlorates, where our DFT code's match a calculation with all the electrons."}, "notes": ["Sites are numbered by element in the order of the structure's list, and are given only where an element's atoms differ by 0.05 e or more.", "A Bader charge is not an oxidation state: in a salt it's usually smaller, and in an alloy it also counts how the atoms share the space.", "Our own script averages the atoms' charges, and gives any maximum of the density on a bond between two like atoms of a non-metal or metalloid to those atoms.", "The values leave out spin–orbit coupling.", "The remaining notes are on the crystal's structure and ground state.", "The gap in r²SCAN is typically 20 to 30% too narrow, by our tests."], "values": {"mean_charges_e": {"Ba": 1.71, "Zr": 2.76, "I": 2.72, "O": -1.15}, "charges_of_unlike_sites_e": {"I1": 2.69, "I2": 2.74, "I3": 2.69, "I4": 2.77, "I5": 2.71, "I6": 2.71, "O1": -1.1, "O2": -1.16, "O3": -1.15, "O4": -1.16, "O5": -1.12, "O6": -1.14, "O7": -1.16, "O8": -1.15, "O9": -1.19, "O10": -1.11, "O11": -1.11, "O12": -1.18, "O13": -1.17, "O14": -1.19, "O15": -1.19, "O16": -1.18, "O17": -1.16, "O18": -1.15}, "mean_basin_volumes_Å3": {"Ba": 24.1, "Zr": 9.9, "I": 17.6, "O": 16.2}}, "structure": {"cell": {"a": 7.807, "b": 7.81, "c": 14.816, "alpha": 90.86, "beta": 103.24, "gamma": 91.25}, "sites": [["Ba", "2i", 0.1866, 0.0519, 0.3957], ["Zr", "2i", 0.388, 0.4887, 0.8105], ["I", "2i", 0.0328, 0.5323, 0.3464], ["I", "2i", 0.153, 0.1043, 0.8438], ["I", "2i", 0.2168, 0.2446, 0.1289], ["I", "2i", 0.3087, 0.7439, 0.0175], ["I", "2i", 0.3361, 0.8463, 0.6516], ["I", "2i", 0.4666, 0.3347, 0.5796], ["O", "2i", 0.0783, 0.7448, 0.0109], ["O", "2i", 0.1066, 0.4092, 0.7665], ["O", "2i", 0.1198, 0.0516, 0.7216], ["O", "2i", 0.1466, 0.8731, 0.5573], ["O", "2i", 0.1473, 0.3607, 0.3076], ["O", "2i", 0.1748, 0.0583, 0.1924], ["O", "2i", 0.1942, 0.7053, 0.3543], ["O", "2i", 0.2382, 0.3486, 0.5197], ["O", "2i", 0.2445, 0.6577, 0.7013], ["O", "2i", 0.2538, 0.9035, 0.881], ["O", "2i", 0.2812, 0.1431, 0.033], ["O", "2i", 0.319, 0.584, 0.9269], ["O", "2i", 0.3599, 0.2312, 0.8582], ["O", "2i", 0.358, 0.5768, 0.1083], ["O", "2i", 0.4458, 0.3576, 0.6989], ["O", "2i", 0.4433, 0.2935, 0.1988], ["O", "2i", 0.4817, 0.1038, 0.5796], ["O", "2i", 0.4784, 0.7324, 0.5912]], "relaxed_in": "r²SCAN", "starting_structure": "a measured one from the Crystallography Open Database"}, "ground_state": {"method": "r²SCAN", "program": "our DFT code", "energy_above_hull_meV_per_atom": 0, "magnetic_order": "none"}, "run_times": {"this_property": ["Our DFT code, r²SCAN single point with Bader charges (52 atoms, 50 k-points): 54 s on 16 vCPUs (AMD EPYC)."]}}